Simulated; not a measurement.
{"series": "Ions by the loss of Me from MMe(NCO), in the gas", "what_changes": "the central atom, M", "about": "These values are gathered from the members' own records, and the series may have further members that aren't given here. A pair of members is compared in the methods that have both. The methods disagree on it if two put it in opposite orders, each by more than any stated margin, and it's otherwise too close to tell if one is within that margin. Signs are counted likewise. A percentage is null where the mean size is within the margin. Agreement between methods doesn't show that they're right.", "quantities": [{"quantity": "the threshold at 0 K of dissociative attachment, with the electron on what is lost, in eV", "methods_and_checks": ["A threshold is the least energy that an electron has to bring for the parts at rest, with no barrier or resonance calculated, and a negative one means that the step gives out energy. Single points in PySCF, in a triple-zeta basis with diffuse functions (quadruple zeta for CCSD(T)), on ωB97X-D3(BJ) structures, with a shared spin–orbit shift and, unless the value is vertical, zero-point energy. A member may never have been made. Each ion has the lowest form that any start reached. Other isomers weren't searched for, and may lie lower. Thresholds of attachment aren't checked against measurements."], "members": [{"member": "e⁻ + ZnMe(NCO) → Zn(NCO) + CH3⁻", "ωB97M-V": 3.31, "PBE0-D3(BJ)": 3.31, "r²SCAN-D4": 3.25, "B2GP-PLYP-D3(BJ)": 3.3, "CCSD(T)": 3.36}, {"member": "e⁻ + AlMe(NCO) → Al(NCO) + CH3⁻", "ωB97M-V": 1.34, "PBE0-D3(BJ)": 1.7, "r²SCAN-D4": 1.79, "B2GP-PLYP-D3(BJ)": 1.55, "CCSD(T)": 1.42}, {"member": "e⁻ + GaMe(NCO) → Ga(NCO) + CH3⁻", "ωB97M-V": 0.82, "PBE0-D3(BJ)": 1.05, "r²SCAN-D4": 1.07, "B2GP-PLYP-D3(BJ)": 0.94, "CCSD(T)": 0.83}, {"member": "e⁻ + InMe(NCO) → In(NCO) + CH3⁻", "ωB97M-V": 0.61, "PBE0-D3(BJ)": 0.74, "r²SCAN-D4": 0.76, "B2GP-PLYP-D3(BJ)": 0.59, "CCSD(T)": 0.53}, {"member": "e⁻ + SiMe(NCO) → Si(NCO) + CH3⁻", "ωB97M-V": 3.13, "PBE0-D3(BJ)": 3.09, "r²SCAN-D4": 2.99, "B2GP-PLYP-D3(BJ)": 3.09, "CCSD(T)": 3.06}, {"member": "e⁻ + SeMe(NCO) → Se(NCO) + CH3⁻", "ωB97M-V": 2.52, "PBE0-D3(BJ)": 2.65, "r²SCAN-D4": 2.53, "B2GP-PLYP-D3(BJ)": 2.58, "CCSD(T)": 2.55}, {"member": "e⁻ + TeMe(NCO) → Te(NCO) + CH3⁻", "ωB97M-V": 2.16, "PBE0-D3(BJ)": 2.3, "r²SCAN-D4": 2.18, "B2GP-PLYP-D3(BJ)": 2.23, "CCSD(T)": 2.18}], "agreement": {"margin": 0.05, "all methods": {"on_each_member's_sign": {"agree": 7, "disagree": 0}, "on_each_pair's_order": {"agree": 21, "disagree": 0}}, "PBE0-D3(BJ) against ωB97M-V": {"on_each_member's_sign": {"agree": 7, "disagree": 0}, "on_each_pair's_order": {"agree": 21, "disagree": 0}, "mean_difference": 0.136, "mean_absolute_difference_as_percent_of_the_mean_size": 7.4, "mean_absolute_difference_in_changes_between_members_as_percent_of_their_mean_size": 12.0}, "r²SCAN-D4 against ωB97M-V": {"on_each_member's_sign": {"agree": 7, "disagree": 0}, "on_each_pair's_order": {"agree": 21, "disagree": 0}, "mean_difference": 0.0971, "mean_absolute_difference_as_percent_of_the_mean_size": 7.8, "mean_absolute_difference_in_changes_between_members_as_percent_of_their_mean_size": 18.2}, "B2GP-PLYP-D3(BJ) against ωB97M-V": {"on_each_member's_sign": {"agree": 7, "disagree": 0}, "on_each_pair's_order": {"agree": 21, "disagree": 0}, "mean_difference": 0.0557, "mean_absolute_difference_as_percent_of_the_mean_size": 3.8, "mean_absolute_difference_in_changes_between_members_as_percent_of_their_mean_size": 8.0}, "CCSD(T) against ωB97M-V": {"on_each_member's_sign": {"agree": 7, "disagree": 0}, "on_each_pair's_order": {"agree": 21, "disagree": 0}, "mean_difference": 0.00571, "mean_absolute_difference_as_percent_of_the_mean_size": 2.4, "mean_absolute_difference_in_changes_between_members_as_percent_of_their_mean_size": 5.3}}}, {"quantity": "the threshold at 0 K of dissociative ionisation, in eV", "methods_and_checks": ["A threshold is the least energy that an electron has to bring for the parts at rest, with no barrier or resonance calculated, and a negative one means that the step gives out energy. Single points in PySCF, in a triple-zeta basis with diffuse functions (quadruple zeta for CCSD(T)), on ωB97X-D3(BJ) structures, with a shared spin–orbit shift and, unless the value is vertical, zero-point energy. A member may never have been made. Each ion has the lowest form that any start reached. Other isomers weren't searched for, and may lie lower. The check that follows covers only the members that are marked as within it. On 16 measured thresholds of dissociative ionisation (of halomethanes, three hydrides and three carbonyls), ωB97M-V is off by a mean of 0.25 eV (2.1%), which passes the limit of 3% that was set beforehand, as do its trends."], "members": [{"member": "e⁻ + ZnMe(NCO) → Zn(NCO)⁺ + CH3 + 2 e⁻", "ωB97M-V": 12.23, "PBE0-D3(BJ)": 12.16, "r²SCAN-D4": 12.15, "B2GP-PLYP-D3(BJ)": 12.16, "CCSD(T)": 12.28}, {"member": "e⁻ + AlMe(NCO) → Al(NCO)⁺ + CH3 + 2 e⁻", "ωB97M-V": 10.58, "PBE0-D3(BJ)": 10.65, "r²SCAN-D4": 10.5, "B2GP-PLYP-D3(BJ)": 10.51, "CCSD(T)": 10.61}, {"member": "e⁻ + GaMe(NCO) → Ga(NCO)⁺ + CH3 + 2 e⁻", "ωB97M-V": 10.74, "PBE0-D3(BJ)": 10.69, "r²SCAN-D4": 10.62, "B2GP-PLYP-D3(BJ)": 10.67, "CCSD(T)": 10.76}, {"member": "e⁻ + InMe(NCO) → In(NCO)⁺ + CH3 + 2 e⁻", "ωB97M-V": 9.96, "PBE0-D3(BJ)": 9.98, "r²SCAN-D4": 9.98, "B2GP-PLYP-D3(BJ)": 9.96, "CCSD(T)": 9.93}, {"member": "e⁻ + SiMe(NCO) → Si(NCO)⁺ + CH3 + 2 e⁻", "ωB97M-V": 9.91, "PBE0-D3(BJ)": 10.08, "r²SCAN-D4": 9.97, "B2GP-PLYP-D3(BJ)": 9.91, "CCSD(T)": 10.02}, {"member": "e⁻ + SeMe(NCO) → Se(NCO)⁺ + CH3 + 2 e⁻", "ωB97M-V": 11.62, "PBE0-D3(BJ)": 11.55, "r²SCAN-D4": 11.35, "B2GP-PLYP-D3(BJ)": 11.53, "CCSD(T)": 11.69}, {"member": "e⁻ + TeMe(NCO) → Te(NCO)⁺ + CH3 + 2 e⁻", "ωB97M-V": 10.96, "PBE0-D3(BJ)": 10.9, "r²SCAN-D4": 10.67, "B2GP-PLYP-D3(BJ)": 10.85, "CCSD(T)": 10.97}], "agreement": {"margin": 0.05, "all methods": {"on_each_member's_sign": {"agree": 7, "disagree": 0}, "on_each_pair's_order": {"agree": 18, "disagree": 0, "too_close_to_tell": 3}}, "PBE0-D3(BJ) against ωB97M-V": {"on_each_member's_sign": {"agree": 7, "disagree": 0}, "on_each_pair's_order": {"agree": 19, "disagree": 0, "too_close_to_tell": 2}, "mean_difference": 0.00143, "mean_absolute_difference_as_percent_of_the_mean_size": 0.7, "mean_absolute_difference_in_changes_between_members_as_percent_of_their_mean_size": 10.1}, "r²SCAN-D4 against ωB97M-V": {"on_each_member's_sign": {"agree": 7, "disagree": 0}, "on_each_pair's_order": {"agree": 19, "disagree": 0, "too_close_to_tell": 2}, "mean_difference": -0.109, "mean_absolute_difference_as_percent_of_the_mean_size": 1.2, "mean_absolute_difference_in_changes_between_members_as_percent_of_their_mean_size": 15.7}, "B2GP-PLYP-D3(BJ) against ωB97M-V": {"on_each_member's_sign": {"agree": 7, "disagree": 0}, "on_each_pair's_order": {"agree": 20, "disagree": 0, "too_close_to_tell": 1}, "mean_difference": -0.0586, "mean_absolute_difference_as_percent_of_the_mean_size": 0.5, "mean_absolute_difference_in_changes_between_members_as_percent_of_their_mean_size": 4.8}, "CCSD(T) against ωB97M-V": {"on_each_member's_sign": {"agree": 7, "disagree": 0}, "on_each_pair's_order": {"agree": 20, "disagree": 0, "too_close_to_tell": 1}, "mean_difference": 0.0371, "mean_absolute_difference_as_percent_of_the_mean_size": 0.4, "mean_absolute_difference_in_changes_between_members_as_percent_of_their_mean_size": 5.3}}}, {"quantity": "the threshold at 0 K of dissociative attachment, with the electron on what remains, in eV", "methods_and_checks": ["A threshold is the least energy that an electron has to bring for the parts at rest, with no barrier or resonance calculated, and a negative one means that the step gives out energy. Single points in PySCF, in a triple-zeta basis with diffuse functions (quadruple zeta for CCSD(T)), on ωB97X-D3(BJ) structures, with a shared spin–orbit shift and, unless the value is vertical, zero-point energy. A member may never have been made. Each ion has the lowest form that any start reached. Other isomers weren't searched for, and may lie lower. Thresholds of attachment aren't checked against measurements."], "members": [{"member": "e⁻ + ZnMe(NCO) → Zn(NCO)⁻ + CH3", "ωB97M-V": 1.1, "PBE0-D3(BJ)": 1.07, "r²SCAN-D4": 0.98, "B2GP-PLYP-D3(BJ)": 1.04, "CCSD(T)": 1.13}, {"member": "e⁻ + AlMe(NCO) → Al(NCO)⁻ + CH3", "ωB97M-V": 1.29, "PBE0-D3(BJ)": 1.27, "r²SCAN-D4": 1.25, "B2GP-PLYP-D3(BJ)": 1.31, "CCSD(T)": 1.21}, {"member": "e⁻ + GaMe(NCO) → Ga(NCO)⁻ + CH3", "ωB97M-V": 0.59, "PBE0-D3(BJ)": 0.58, "r²SCAN-D4": 0.51, "B2GP-PLYP-D3(BJ)": 0.59, "CCSD(T)": 0.54}, {"member": "e⁻ + InMe(NCO) → In(NCO)⁻ + CH3", "ωB97M-V": 0.05, "PBE0-D3(BJ)": 0.01, "r²SCAN-D4": -0.08, "B2GP-PLYP-D3(BJ)": -0.05, "CCSD(T)": -0.06}, {"member": "e⁻ + SiMe(NCO) → Si(NCO)⁻ + CH3", "ωB97M-V": 2.03, "PBE0-D3(BJ)": 1.68, "r²SCAN-D4": 1.47, "B2GP-PLYP-D3(BJ)": 1.82, "CCSD(T)": 1.82}, {"member": "e⁻ + SeMe(NCO) → Se(NCO)⁻ + CH3", "ωB97M-V": 0.03, "PBE0-D3(BJ)": 0.06, "r²SCAN-D4": -0.05, "B2GP-PLYP-D3(BJ)": -0.03, "CCSD(T)": -0.03}, {"member": "e⁻ + TeMe(NCO) → Te(NCO)⁻ + CH3", "ωB97M-V": -0.23, "PBE0-D3(BJ)": -0.17, "r²SCAN-D4": -0.28, "B2GP-PLYP-D3(BJ)": -0.25, "CCSD(T)": -0.27}], "agreement": {"margin": 0.05, "all methods": {"on_each_member's_sign": {"agree": 5, "disagree": 0, "too_close_to_tell": 2}, "on_each_pair's_order": {"agree": 20, "disagree": 0, "too_close_to_tell": 1}}, "PBE0-D3(BJ) against ωB97M-V": {"on_each_member's_sign": {"agree": 5, "disagree": 0, "too_close_to_tell": 2}, "on_each_pair's_order": {"agree": 20, "disagree": 0, "too_close_to_tell": 1}, "mean_difference": -0.0514, "mean_absolute_difference_as_percent_of_the_mean_size": 10.2, "mean_absolute_difference_in_changes_between_members_as_percent_of_their_mean_size": 13.4}, "r²SCAN-D4 against ωB97M-V": {"on_each_member's_sign": {"agree": 5, "disagree": 0, "too_close_to_tell": 2}, "on_each_pair's_order": {"agree": 20, "disagree": 0, "too_close_to_tell": 1}, "mean_difference": -0.151, "mean_absolute_difference_as_percent_of_the_mean_size": 19.9, "mean_absolute_difference_in_changes_between_members_as_percent_of_their_mean_size": 17.0}, "B2GP-PLYP-D3(BJ) against ωB97M-V": {"on_each_member's_sign": {"agree": 5, "disagree": 0, "too_close_to_tell": 2}, "on_each_pair's_order": {"agree": 20, "disagree": 0, "too_close_to_tell": 1}, "mean_difference": -0.0614, "mean_absolute_difference_as_percent_of_the_mean_size": 8.8, "mean_absolute_difference_in_changes_between_members_as_percent_of_their_mean_size": 9.0}, "CCSD(T) against ωB97M-V": {"on_each_member's_sign": {"agree": 5, "disagree": 0, "too_close_to_tell": 2}, "on_each_pair's_order": {"agree": 20, "disagree": 0, "too_close_to_tell": 1}, "mean_difference": -0.0743, "mean_absolute_difference_as_percent_of_the_mean_size": 10.9, "mean_absolute_difference_in_changes_between_members_as_percent_of_their_mean_size": 8.6}}}]}